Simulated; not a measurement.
{"step": "Al(iPr-amd)Cl2* → AlCl2* + iPr-amd*", "abbreviations": {"iPr-amd": "N,N'-diisopropylacetamidinate, C8H17N2"}, "face": "NiAl(100)", "about": "Part of a network of reactions for the thermal atomic layer deposition of NiAl on itself. The slab was cut from the crystal at rev-vdW-DF2's lattice (a = 2.881 Å), and is 8.6 Å thick, with its lowest 57% of atoms held and Al outermost. In rev-vdW-DF2 its surface energy is 26% above that of the lowest face that was tried, (110), at chemical potentials midway between those of the film's equilibria with its two neighbouring solids. In rev-vdW-DF2's tests of this slab with Cl, CO and an adatom, a finer k-mesh than the energies' moved an energy of adsorption by up to 0.02 eV (1.4%), a wider cell (where the site was the same) by 0.007 eV (0.4%), and more held layers by 0.03 eV (1.9%), where the percentages are of those energies' mean size.", "method": "Plane-wave PAW DFT in our DFT code. rev-vdW-DF2 made the structures and vibrations, from starts that learned potentials proposed, and r²SCAN+rVV10, optB88-vdW and RPBE are single points on those structures. optB88-vdW is close kin to rev-vdW-DF2, so their agreement shows little, and RPBE has no dispersion, so it binds large fragments too weakly. A star marks what is adsorbed. Each fragment is alone in its cell on a clean face, where a film that grows is crowded and rough. Energies are electronic, with no zero-point energy unless they say so. The slab is Al72Ni54, with its lowest 72 atoms held, in a cell of 1.49 nm² by 27.5 Å, with a dipole correction. Its k-mesh is 2×2 shifted for structures and 3×3 shifted for energies, which are extrapolated from a Gaussian smearing of 0.2 eV. Each energy had a search for lower electronic states. rev-vdW-DF2's also tested for a magnet, and the other methods have spin only where it found one. Wavenumbers are with the slab held still, so by the reduced mass the stretch of a bond to one of its atoms is too low, by up to about half where that atom is much the lighter. Reactants and products are each at their lowest found, and apart, from runs that aren't among those timed here. Free molecules and solids were relaxed in rev-vdW-DF2 too, in cells and meshes of their own, and each method has one cutoff for them and the slab. Atoms count as bonded within 1.22 times the sum of their covalent radii plus 0.1 Å, and hollows of different stacking aren't told apart.", "search": "The learned potential PET-MAD began 32 scans, and refined the lowest. Another learned potential climbed from 32 copies of the lowest tops. A second search began from a low pose of Al(iPr-amd)Cl2* that DFT had relaxed, and DFT also tried pulling that apart. DFT tried 5 of the lowest paths, and a lower one may exist. Moves between sites and conformers are taken to be faster than the step. One calculator jumped between all these structures, which is the likely cause of any warning on its trajectory's energy.", "known_errors": ["Against 15 barriers of small molecules on Ru, Rh, Ir and NiAl, derived from measurements (three are those of functionals that match molecular beams, one of them RPBE), the mean absolute error was 0.41 eV (46% of the mean size) in rev-vdW-DF2, 0.50 (55%) in r²SCAN+rVV10, 0.35 (39%) in optB88-vdW and 0.16 (18%) in RPBE. On average rev-vdW-DF2 put the 7 from the gas 0.56 eV (77%) too low, the 5 splittings on the surface 0.29 eV (31%) too low and the 3 recombinations 0.28 eV (22%) too high. In rev-vdW-DF2, 29 differences between them of over 0.2 eV (0.87 on average) were 58% off, and 86% had the right sign. So rev-vdW-DF2 missed our pass mark (0.2 eV and 25%, with differences under 50% off and 85% right in sign). RPBE met it. Trends between faces are barely tested. No measured case had a halogen, a precursor or a large ligand, or was on Mo or a silicide.", "In all 26 whole reactions that were checked against tabulated enthalpies (of metal halides, carbonyls and RuO₄), all four methods put the way from the gaseous precursor to the film too far uphill, by a mean 1.6 to 1.9 eV a molecule (47% to 57% of the mean size). Their spread doesn't show this error, and how it's shared among the steps is unknown.", "A random 162 steps were searched again on PET-MAD alone, about three times as hard and from another seed. In rev-vdW-DF2 its top was over 0.1 eV lower (about 14% of a typical barrier) in 24, and that much higher in 11. Only 10 of the lower ones were converged saddles that lead to the products, and those were at most 0.5 eV lower.", "As a test of the program alone, VASP made r²SCAN+rVV10 single points on the same structures for 1099 steps of smaller fragments without spin. Its barriers differed from our DFT code's by a mean 0.004 eV (0.6% of their mean size), and by at most 0.03."], "outcome": "The top is a saddle that was converged on DFT's forces, with a negative curvature along its mode. DFT relaxations from its two sides gave the structures before and after it. Those could stop at 0.05 eV/Å, so either may be a shelf and no true minimum.", "top_above_the_reactants_eV": {"rev-vdW-DF2": 0.53, "r²SCAN+rVV10": 0.67, "optB88-vdW": 0.52, "RPBE": 0.15, "range": "0.52 eV, 111% of their mean size (0.15 eV without RPBE)"}, "top_above_the_free_molecule_eV": {"rev-vdW-DF2": -2.1, "r²SCAN+rVV10": -2.19, "optB88-vdW": -2.25, "RPBE": 0.04, "range": "2.29 eV, 139% of their mean size (0.15 eV without RPBE)", "signs": "differ, but only by RPBE's"}, "reaction_energy_eV": {"rev-vdW-DF2": -0.14, "r²SCAN+rVV10": -0.04, "optB88-vdW": -0.12, "RPBE": -0.9, "range": "0.86 eV, 287% of their mean size (0.10 eV without RPBE)", "signs": "agree"}, "rates": {"about": "By transition-state theory, at kT/h over the highest in free energy of the top and the two sides, with no tunnelling, diffusion or count of equivalent paths. Where two fragments meet, a constant is per site, and is to be multiplied by both coverages. The adsorbate's atoms vibrate harmonically on a rigid slab, with imaginary modes and those under 50 cm⁻¹ raised to that, which understates the entropy of what is loosely bound.", "°C": [200, 300, 400], "forward": {"rev-vdW-DF2_zero_point_change_to_the_top_eV": 0.05, "rev-vdW-DF2_prefactor_over_the_top_at_300_°C_per_s": "4.7e+13", "log10_rate_constant_per_s": {"rev-vdW-DF2": [7.5, 8.6, 9.3], "r²SCAN+rVV10": [6.0, 7.4, 8.3], "optB88-vdW": [7.6, 8.7, 9.4], "RPBE": [11.6, 12.0, 12.2], "range": [5.6, 4.6, 3.9], "range_without_RPBE": [1.6, 1.3, 1.1]}}, "backward": {"rev-vdW-DF2_zero_point_change_to_the_top_eV": 0.01, "rev-vdW-DF2_prefactor_over_the_top_at_300_°C_per_s": "3.8e+11", "log10_rate_constant_per_s": {"rev-vdW-DF2": [4.3, 5.6, 6.5], "r²SCAN+rVV10": [3.9, 5.2, 6.2], "optB88-vdW": [4.7, 5.9, 6.7], "RPBE": [0.3, 2.2, 3.6], "range": [4.4, 3.7, 3.1], "range_without_RPBE": [0.8, 0.7, 0.5]}}, "from_the_gas": {"about": "Of an ideal gas that is trapped at every collision, and then either leaves or takes this step, on 15 sites a nm².", "collisions_per_site_and_s_at_10_Pa": [5200.0, 4700.0, 4400.0], "log10_chance_per_collision": {"rev-vdW-DF2": [0.0, 0.0, 0.0], "r²SCAN+rVV10": [0.0, 0.0, 0.0], "optB88-vdW": [0.0, 0.0, 0.0], "RPBE": [-8.3, -8.1, -7.9], "range": [8.3, 8.1, 7.9], "range_without_RPBE": [0.0, 0.0, 0.0]}}}, "in_rev-vdW-DF2": {"apart": {"Al(iPr-amd)Cl2*": "Al to 2 Al; C to 1 Al; N to 1 Al; N to 2 Al; Cl to 1 Al", "AlCl2*": "Al to 2 Al; Cl to 1 Al", "iPr-amd*": "N to 1 Al (×2)"}, "along_the_path": {"before": {"eV_against_the_top_on_the_structures_mesh": -0.02, "parting_Al1–N18_Å": 2.23, "bonded": "Al to 2 Al; N to 1 Al (×2); Cl to 1 Al"}, "top": {"eV_against_the_top_on_the_structures_mesh": 0.0, "parting_Al1–N18_Å": 2.54, "bonded": "Al to 1 Al; N to 1 Al (×2); Cl to 1 Al"}, "after": {"eV_against_the_top_on_the_structures_mesh": -0.7, "parting_Al1–N18_Å": 4.56, "bonded": "Al to 2 Al; N to 1 Al (×2); Cl to 1 Al"}}, "at_the_top": {"bonds_to_the_slab_Å": {"Al1–Al(s)": [2.49], "N7–Al(s)": [1.98], "N18–Al(s)": [2.04], "Cl29–Al(s)": [2.37]}, "own_bonds_Å": {"C2–C6": 1.51, "C6–N7": 1.33, "N7–C8": 1.5, "C8–C10": 1.53, "C8–C14": 1.53, "C6–N18": 1.38, "N18–C19": 1.52, "C19–C21": 1.53, "C19–C25": 1.53, "Al1–Cl29": 2.39, "Al1–Cl30": 2.15}, "bader_charge_e": -1.82, "bader_charges_e": {"Al1": 0.99, "C2": 0.02, "C6": 0.95, "N7": -1.35, "C8": 0.3, "C10": 0.02, "C14": 0.02, "N18": -1.37, "C19": 0.27, "C21": 0.01, "C25": -0.0, "Cl29": -0.89, "Cl30": -0.81}, "work_function_eV": {"clean": 4.24, "with_it": 3.65}, "largest_move_of_a_slab_atom_Å": 0.17, "wavenumbers_cm-1": "84i 43 54 62 71 86 92 102 112 126 128 146 156 158 175 182 187 196 220 234 245 282 284 290 318 340 401 403 422 433 487 496 567 588 706 746 792 862 892 898 903 931 932 977 1000 1009 1098 1108 1114 1119 1139 1150 1263 1277 1295 1338 1345 1351 1358 1370 1377 1395 1411 1420 1422 1429 1431 1437 1445 1450 1454 1461 1487 2778 2832 2905 2927 2942 2952 2972 2979 2990 2999 3008 3015 3021 3035 3042 3077 3136", "structure_Å": "Al1 0.00 0.00 2.36; C2 3.29 -0.58 4.26; H3 3.27 0.39 4.76; H4 2.54 -1.20 4.75; H5 4.28 -1.02 4.43; C6 3.04 -0.44 2.79; N7 3.66 0.51 2.10; C8 4.41 1.61 2.79; H9 4.83 2.18 1.93; C10 3.51 2.61 3.50; H11 4.11 3.50 3.75; H12 2.70 2.94 2.83; H13 3.06 2.24 4.42; C14 5.65 1.18 3.59; H15 5.43 0.89 4.62; H16 6.18 0.35 3.08; H17 6.35 2.04 3.62; N18 2.16 -1.31 2.17; C19 2.02 -2.70 2.78; H20 1.67 -3.29 1.91; C21 0.93 -2.91 3.84; H22 -0.06 -2.62 3.46; H23 1.10 -2.38 4.78; H24 0.88 -3.98 4.06; C25 3.34 -3.35 3.21; H26 3.26 -4.44 3.07; H27 4.19 -3.01 2.60; H28 3.59 -3.18 4.26; Cl29 -1.99 -1.32 2.39; Cl30 0.15 0.62 4.40; Al(s) -0.04 0.73 -0.02; Al(s) 3.90 0.62 0.13; Al(s) 1.94 -1.39 0.14; Al(s) -2.09 -1.41 0.02"}}, "notes": ["Whatever has over nine atoms other than H is in a wider cell than the rest. Each energy is taken against its own cell's clean slab.", "No barrier was sought between the gas and its adsorbed state."], "run_times": ["a search for a fragment's poses with the learned potential PET-MAD (156 atoms): 2,133 s on 16 vCPUs (Intel Xeon).", "a search for a step's saddles with the learned potential PET-MAD, 2 runs (156 atoms): 2,606 to 3,408 s each on 16 vCPUs (AMD EPYC).", "rev-vdW-DF2 search for a saddle and its ends in our DFT code, with the learned potential PET-MAD choosing the steps, 4 runs (156 atoms): 1,677 to 4,684 s each on 16 vCPUs (AMD EPYC, Intel Xeon).", "rev-vdW-DF2 relaxation of a slab in our DFT code (126 atoms): 69 s on 16 vCPUs (Intel Xeon).", "rev-vdW-DF2 single point on a slab in our DFT code, with a search for lower electronic states, 3 runs (126 to 156 atoms): 41 to 888 s each on 16 vCPUs (AMD EPYC).", "r²SCAN+rVV10 single point on a slab in our DFT code, with a search for lower electronic states, 2 runs (126 to 156 atoms): 311 to 654 s each on 16 vCPUs (Intel Xeon).", "optB88-vdW single point on a slab in our DFT code, with a search for lower electronic states, 2 runs (126 to 156 atoms): 221 to 259 s each on 16 vCPUs (Intel Xeon).", "RPBE single point on a slab in our DFT code, with a search for lower electronic states, 2 runs (126 to 156 atoms): 70 to 196 s each on 16 vCPUs (AMD EPYC, Intel Xeon).", "searches for saddles and their ends with a learned potential, and not DFT (156 atoms): 38 s on one shared H100.", "rev-vdW-DF2 force constants of an adsorbate by finite differences in our DFT code, 5 runs (156 atoms): 933 to 3,974 s each on 16 vCPUs (AMD EPYC, Intel Xeon)."]}